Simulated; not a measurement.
{"formula": "SrAg2MgCl6", "space_group": "R3", "property": "relaxed structure and formation energy", "method": {"name": "r²SCAN+rVV10", "program": "dft"}, "notes": ["A learned potential took the relaxation's first steps, and DFT finished it. No distortion of lower symmetry was looked for, except any that an order of spins or orbitals brings, so the crystal may be unstable against one.", "The hull is built from a list of measured and predicted phases of these elements, in the same method. Most of those were relaxed by a learned potential and then loosely by DFT, which in a few left the potential's cell as it was.", "In our tests the cohesive energies of 22 transition metals missed by 0.4 eV per atom on average, and a compound carries its elements' errors in proportion.", "A label such as Ag1 counts that element's sites, in the structure's order.", "Our list of phases has no other structure of this formula, so none was compared.", "r²SCAN+rVV10 puts Cu's and Ag's filled d levels too high, so such a compound's gap is typically 1 to 2 eV too narrow, and can close."], "values": {"formation_energy_eV_per_atom": -1.765, "energy_above_hull_meV_per_atom": 53, "cohesive_energy_eV_per_atom": 3.56, "band_gap_eV": 3.19, "gap_is_direct": true, "least_direct_gap_eV": 3.19, "density_g_per_cm3": 3.66, "volume_Å3_per_atom": 24.51, "magnetic_order": "none", "dimensions_of_bonding": 3, "is_polar": true, "nearest_neighbours_Å": {"Mg–Cl": 2.51, "Ag–Cl": 2.63, "Sr–Cl": 2.84}, "neighbours": {"Ag1": "6 Cl (3 at 2.63 and 3 at 2.89 Å) [AgCl₆ octahedron, angles 78 to 103°]", "Ag2": "6 Cl (3 at 2.65 and 3 at 2.92 Å) [AgCl₆ octahedron, uneven bonds, angles 72 to 105°]", "Sr": "6 Cl (3 at 2.84 and 3 at 2.91 Å) [SrCl₆ octahedron, angles 85 to 98°]", "Mg": "6 Cl (3 at 2.51 and 3 at 2.52 Å) [MgCl₆ octahedron, angles 86 to 94°]", "Cl1": "1 Mg at 2.52 Å, 2 Ag at 2.63 and 2.92 Å and 1 Sr at 2.84 Å", "Cl2": "1 Mg at 2.51 Å, 2 Ag at 2.65 and 2.89 Å and 1 Sr at 2.91 Å"}, "shortest_distances_of_other_pairs_Å": {"Ag–Sr": 3.61, "Ag–Mg": 3.72}, "lowest_mixture_of_other_formulas": [{"formula": "AgCl", "space_group": "Fm-3m", "share_of_atoms": 0.4, "formation_energy_eV_per_atom": -0.673, "structure_is_from": "the Materials Project"}, {"formula": "MgCl2", "space_group": "R-3m", "share_of_atoms": 0.3, "formation_energy_eV_per_atom": -2.229, "structure_is_from": "the Materials Project"}, {"formula": "SrCl2", "space_group": "Pnma", "share_of_atoms": 0.3, "formation_energy_eV_per_atom": -2.932, "structure_is_by_analogy": true}], "energy_above_that_mixture_meV_per_atom": 53}, "structure": {"cell": {"a": 6.803, "c": 18.349}, "sites": [["Ag", "3a", 0, 0, 0], ["Ag", "3a", 0, 0, 0.4884], ["Sr", "3a", 0, 0, 0.1966], ["Mg", "3a", 0, 0, 0.6909], ["Cl", "9b", 0.009, 0.7143, 0.6059], ["Cl", "9b", 0.0141, 0.3641, 0.4307]], "relaxed_in": "r²SCAN+rVV10", "before_relaxation": {"source": "a calculated one from the Alexandria database", "space_group": "R3", "cell": {"a": 6.901, "c": 18.702}, "sites": [["Ag", "3a", 0, 0, 0], ["Ag", "3a", 0, 0, 0.4909], ["Sr", "3a", 0, 0, 0.199], ["Mg", "3a", 0, 0, 0.6943], ["Cl", "9b", 0.0044, 0.7127, 0.61], ["Cl", "9b", 0.0134, 0.3647, 0.4338]]}}, "notes_on_the_results": {"notes": ["Through its 6 Cl, Ag1 shares a face with 1 Sr, edges with 3 Mg, and corners with 6 Ag (Ag–Cl–Ag 122 to 134°) and 3 Sr. Through its 6 Cl, Ag2 shares a face with 1 Mg, edges with 3 Sr, and corners with 6 Ag (Ag–Cl–Ag 122 to 134°) and 3 Mg. Through its 6 Cl, Sr shares a face with 1 Ag, edges with 3 Ag, and corners with 3 Ag and 6 Mg. Through its 6 Cl, Mg shares a face with 1 Ag, edges with 3 Ag, and corners with 3 Ag and 6 Sr.", "The formation energy is relative to fcc Ag, fcc Sr (ferromagnetic in r²SCAN+rVV10, unlike the real metal; the moments lower that metal by about 8 meV per Sr atom), hcp Mg and Cl₂ molecules.", "The SrCl₂ in the mixture lies 9 meV per atom below a measured form, which is in space group Fm-3m (COD 1541509).", "No moments survive from a start with parallel spins.", "The band gap is direct, at Γ."], "on_the_method": {"known_error": "On compounds with a large volume per atom in our tests, it missed measured formation enthalpies by 0.06 eV per atom and volumes by 1.7% on average. Its competing phases and elements may have used any of our builds. Put on one zero, their energies agreed within 0.13 meV per atom in nine of ten, but about one magnetic run in fifty ended in another state."}}, "run_times": {"relaxation_and_ground_state": ["The learned potential PET-MAD, first guess at the structure, which DFT may not use (10 atoms): 9 s on 4 vCPUs (AMD EPYC).", "r²SCAN+rVV10 single point, 2 runs (10 atoms): 14 s (196 k-points) and 28 s (50 k-points, spin-polarised) on 4 vCPUs.", "r²SCAN+rVV10 relaxation (10 atoms, 50 k-points, 5 steps): 13 s on 16 vCPUs (Intel Xeon).", "r²SCAN+rVV10 single point with band energies, 2 runs (10 atoms, 50 k-points): 13 s (bands at 3 k-points) and 27 s (bands at 40 k-points) on 4 vCPUs (Intel Xeon).", "Together these used 9.5 vCPU-minutes."]}}